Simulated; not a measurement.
{"formula": "HfTiS4", "space_group": "P2/m", "property": "relaxed structure and formation energy", "method": {"name": "r²SCAN+rVV10", "program": "dft", "known_error": "On layered crystals in our tests, it missed measured formation enthalpies by 0.08 eV per atom and volumes by 1.9% on average. Its competing phases and elements may have used any of our builds. Put on one zero, their energies agreed within 0.13 meV per atom in nine of ten, but about one magnetic run in fifty ended in another state."}, "notes": ["A learned potential took the relaxation's first steps, and DFT finished it. No distortion of lower symmetry was looked for, except any that an order of spins or orbitals brings, so the crystal may be unstable against one.", "The values with spin–orbit coupling rest on a further run, with no atom moved. All the others leave it out.", "The hull is built from a list of measured and predicted phases of these elements, in the same method. Most of those were relaxed by a learned potential and then loosely by DFT, which in a few left the potential's cell as it was.", "In our tests the cohesive energies of 22 transition metals missed by 0.4 eV per atom on average, and a compound carries its elements' errors in proportion.", "A label such as S1 counts that element's sites, in the structure's order.", "The formation energy is relative to hcp Hf, ω-Ti (lower in r²SCAN+rVV10 than its usual form) and orthorhombic S₈.", "Our list of phases has no other structure of this formula, so none was compared."], "caution": "Some of these results are doubtful; see the notes after them.", "structure": {"cell": {"a": 6.107, "b": 3.527, "c": 5.803, "beta": 90.07}, "sites": [["Hf", "1a", 0, 0, 0], ["Ti", "1e", 0.5, 0.5, 0], ["S", "2m", 0.344, 0, 0.2415], ["S", "2n", 0.1769, 0.5, 0.7517]], "relaxed_in": "r²SCAN+rVV10", "before_relaxation": {"source": "a calculated one from the Alexandria database", "space_group": "P2/m", "cell": {"a": 6.126, "b": 3.54, "c": 6.464, "beta": 90.81}, "sites": [["Hf", "1a", 0, 0, 0], ["Ti", "1e", 0.5, 0.5, 0], ["S", "2m", 0.3469, 0, 0.2183], ["S", "2n", 0.1739, 0.5, 0.7757]]}}, "values": {"formation_energy_eV_per_atom": -1.643, "energy_above_hull_meV_per_atom": 18, "cohesive_energy_eV_per_atom": 5.63, "band_gap_eV": 0.56, "gap_is_direct": false, "least_direct_gap_eV": 0.71, "density_g_per_cm3": 4.71, "volume_Å3_per_atom": 20.83, "magnetic_order": "none", "formation_energy_with_spin_orbit_eV_per_atom": -1.642, "band_gap_with_spin_orbit_eV": 0.54, "least_direct_gap_with_spin_orbit_eV": 0.68, "dimensions_of_bonding": 2, "is_polar": false, "nearest_neighbours_Å": {"Ti–S": 2.44, "Hf–S": 2.52}, "neighbours": {"Hf": "6 S at 2.52 Å [HfS₆ octahedron]", "Ti": "6 S (2 at 2.44 and 4 at 2.45 Å) [TiS₆ octahedron]", "S1": "2 Ti at 2.45 Å and 1 Hf at 2.52 Å", "S2": "1 Ti at 2.44 Å and 2 Hf at 2.52 Å"}, "shortest_distances_of_other_pairs_Å": {"Hf–Ti": 3.53, "Hf–Hf": 3.53, "Ti–Ti": 3.53}, "lowest_mixture_of_other_formulas": [{"formula": "HfS2", "space_group": "P-3m1", "share_of_atoms": 0.5, "formation_energy_eV_per_atom": -1.806, "structure_is_from": "the Materials Project"}, {"formula": "TiS2", "space_group": "P-3m1", "share_of_atoms": 0.5, "formation_energy_eV_per_atom": -1.515, "structure_is_from": "the Materials Project"}], "energy_above_that_mixture_meV_per_atom": 18}, "notes_on_the_results": {"notes": ["With a gap as narrow as this crystal's, r²SCAN+rVV10 can put the wrong valley lowest, as it does in Ge.", "Through its 6 S, Hf shares edges with 2 Hf and 4 Ti. Through its 6 S, Ti shares edges with 4 Hf and 2 Ti.", "The strongest bonds, judged by their lengths, form layers, and the shortest contact between those is S–S at 3.55 Å.", "No moments survive from a start with parallel spins.", "The band gap is indirect, from a point near k = (0.17, 0.02, 0) to the zone-boundary point k = (0, 0, 0.5). The least direct gap lies at Γ. Here k is in the reciprocal axes of the conventional cell.", "At its size, the gap in r²SCAN+rVV10 is typically 20 to 40% too narrow, by our tests, and can be under half the real one."]}, "run_times": {"relaxation_and_ground_state": ["The learned potential PET-MAD, first guess at the structure, which DFT may not use (6 atoms): 12 s on 4 vCPUs (Intel Xeon).", "r²SCAN+rVV10 single point, 3 runs (6 atoms): from 7 s (90 k-points) to 15 s (384 k-points) on 4 vCPUs (AMD EPYC), summing to 32 s.", "r²SCAN+rVV10 relaxation, 2 runs (6 atoms): 10 s (128 k-points, 7 steps) and 10 s (288 k-points, 5 steps) on 16 vCPUs (AMD EPYC).", "r²SCAN+rVV10 single point with band energies (6 atoms, 180 k-points, bands at 290 k-points): 6 s on 16 vCPUs (AMD EPYC).", "r²SCAN+rVV10 single point with band energies (6 atoms, 180 k-points, bands at 66 k-points): 13 s on 4 vCPUs (AMD EPYC).", "r²SCAN+rVV10+SOC single point with band energies (6 atoms, 90 k-points, bands at 14 k-points): 8 s on 16 vCPUs (AMD EPYC).", "Together these used 13 vCPU-minutes."]}}